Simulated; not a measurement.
{"series": "SiF* → F* + Si*, on the clean faces of conductors", "what_changes": "the face", "about": "These values are gathered from the members' own records, and the series may have further members that aren't given here. A pair of members is compared in the methods that have both. The methods disagree on it if two put it in opposite orders, each by more than any stated margin, and it's otherwise too close to tell if one is within that margin. Signs are counted likewise. A percentage is null where the mean size is within the margin. Agreement between methods doesn't show that they're right.", "quantities": [{"quantity": "the reaction's energy, in eV", "methods_and_checks": ["Plane-wave PAW DFT. rev-vdW-DF2 made the structures and vibrations, from starts that learned potentials proposed, and r²SCAN+rVV10, optB88-vdW and RPBE are single points on those structures. optB88-vdW is close kin to rev-vdW-DF2, so their agreement shows little, and RPBE has no dispersion, so it binds large fragments too weakly. A star marks what is adsorbed. Each fragment is alone in its cell on a clean face, where a film that grows is crowded and rough. Energies are electronic, with no zero-point energy unless they say so. Against 9 binding energies of H, O and small molecules on Ru, Rh and Ir, derived from measurements, the mean absolute error was 0.33 eV (29% of the mean size) in rev-vdW-DF2, 0.49 (43%) in r²SCAN+rVV10, 0.33 (29%) in optB88-vdW and 0.29 (25%) in RPBE. In rev-vdW-DF2, all of them were too strong. RPBE's error is mostly that of NH₃ and two alkanes, which it binds too weakly or not at all. In rev-vdW-DF2, 7 differences between them of over 0.2 eV (0.61 on average) were 25% off, and 100% had the right sign. So rev-vdW-DF2 missed our pass mark (0.2 eV and 25%, with differences under 50% off and 85% right in sign). Trends between faces are barely tested. No measured case had a halogen, a precursor or a large ligand, or was on Mo or a compound."], "members": [{"member": "C49-TiSi₂(021)", "rev-vdW-DF2": 0.23, "r²SCAN+rVV10": 0.2, "optB88-vdW": 0.15, "RPBE": 0.35}, {"member": "C54-TiSi₂(111)", "note": "Si* moves an atom of the slab by 0.77 Å, so it doesn't simply lie on the face as that was cut.", "rev-vdW-DF2": 0.11, "r²SCAN+rVV10": 0.09, "optB88-vdW": 0.03, "RPBE": -0.05}, {"member": "C54-TiSi₂(131)", "rev-vdW-DF2": -0.88, "r²SCAN+rVV10": -0.81, "optB88-vdW": -0.91, "RPBE": -0.87}, {"member": "CoSi(100)", "rev-vdW-DF2": 0.09, "r²SCAN+rVV10": 0.15, "optB88-vdW": 0.06, "RPBE": 0.08}, {"member": "CoSi₂(110)", "rev-vdW-DF2": 0.59, "r²SCAN+rVV10": 0.7, "optB88-vdW": 0.44, "RPBE": 0.66}, {"member": "CoSi₂(111)", "rev-vdW-DF2": 0.37, "r²SCAN+rVV10": 0.58, "optB88-vdW": 0.32, "RPBE": 0.49}, {"member": "CsCl-type RuSi(110)", "rev-vdW-DF2": 0.93, "r²SCAN+rVV10": 1.11, "optB88-vdW": 0.78, "RPBE": 0.97}, {"member": "HfSi(210)", "rev-vdW-DF2": -0.62, "r²SCAN+rVV10": -0.72, "optB88-vdW": -0.58, "RPBE": -0.75}, {"member": "Ir(100)", "rev-vdW-DF2": 1.69, "r²SCAN+rVV10": 1.71, "optB88-vdW": 1.68, "RPBE": 1.87}, {"member": "Ir(111)", "rev-vdW-DF2": 1.97, "r²SCAN+rVV10": 2.1, "optB88-vdW": 1.94, "RPBE": 2.07}, {"member": "Ir(211)", "rev-vdW-DF2": 1.22, "r²SCAN+rVV10": 1.29, "optB88-vdW": 1.22, "RPBE": 1.28}, {"member": "IrSi(011)", "rev-vdW-DF2": -0.19, "r²SCAN+rVV10": -0.22, "optB88-vdW": -0.18, "RPBE": -0.13}, {"member": "MnP-type RhSi(011)", "rev-vdW-DF2": -0.32, "r²SCAN+rVV10": -0.34, "optB88-vdW": -0.36, "RPBE": -0.29}, {"member": "Mo(110)", "rev-vdW-DF2": 0.21, "r²SCAN+rVV10": 0.17, "optB88-vdW": 0.18, "RPBE": 0.44}, {"member": "Mo(111)", "rev-vdW-DF2": -0.48, "r²SCAN+rVV10": -0.52, "optB88-vdW": -0.5, "RPBE": -0.52}, {"member": "Mo(321)", "rev-vdW-DF2": -0.71, "r²SCAN+rVV10": -0.84, "optB88-vdW": -0.73, "RPBE": -0.64}, {"member": "Mo₃Si(110)", "rev-vdW-DF2": -0.08, "r²SCAN+rVV10": -0.03, "optB88-vdW": -0.04, "RPBE": -0.02}, {"member": "Mo₅Si₃(110)", "rev-vdW-DF2": 0.5, "r²SCAN+rVV10": 0.5, "optB88-vdW": 0.55, "RPBE": 0.45}, {"member": "NbSi₂(10-12)", "rev-vdW-DF2": 0.3, "r²SCAN+rVV10": 0.28, "optB88-vdW": 0.19, "RPBE": 0.39}, {"member": "NiSi(010)", "rev-vdW-DF2": 0.03, "r²SCAN+rVV10": -0.09, "optB88-vdW": 0.05, "RPBE": 0.11}, {"member": "NiSi(111)", "rev-vdW-DF2": -0.4, "r²SCAN+rVV10": -0.47, "optB88-vdW": -0.4, "RPBE": -0.36}, {"member": "NiSi₂(111)", "rev-vdW-DF2": -0.62, "r²SCAN+rVV10": -0.65, "optB88-vdW": -0.65, "RPBE": -0.66}, {"member": "Pt(111)", "rev-vdW-DF2": 2.46, "r²SCAN+rVV10": 2.59, "optB88-vdW": 2.45, "RPBE": 2.55}, {"member": "PtSi(011)", "rev-vdW-DF2": -0.28, "r²SCAN+rVV10": -0.5, "optB88-vdW": -0.24, "RPBE": -0.38}, {"member": "Rh(100)", "rev-vdW-DF2": 1.43, "r²SCAN+rVV10": 1.39, "optB88-vdW": 1.41, "RPBE": 1.59}, {"member": "Rh(111)", "rev-vdW-DF2": 1.77, "r²SCAN+rVV10": 1.74, "optB88-vdW": 1.76, "RPBE": 1.98}, {"member": "Rh(211)", "rev-vdW-DF2": 1.01, "r²SCAN+rVV10": 1.03, "optB88-vdW": 1.0, "RPBE": 1.05}, {"member": "Ru(0001)", "rev-vdW-DF2": 1.26, "r²SCAN+rVV10": 1.24, "optB88-vdW": 1.24, "RPBE": 1.46}, {"member": "TaSi₂(10-12)", "rev-vdW-DF2": 0.23, "r²SCAN+rVV10": 0.31, "optB88-vdW": 0.12, "RPBE": 0.13}, {"member": "Ti₅Si₃(0001)", "note": "SiF* has no spin in r²SCAN+rVV10, which would make the slab a stronger magnet. Its energy includes rev-vdW-DF2's change with spin less the clean slab's, of -0.02 eV. SiF* had the program's warning on its electronic state: unconfirmed state. F* has no spin in r²SCAN+rVV10, which would make the slab a stronger magnet. Its energy includes rev-vdW-DF2's change with spin less the clean slab's, of -0.04 eV. F* had the program's warning on its electronic state: changed order, unconfirmed state. Si* has no spin in r²SCAN+rVV10, which would make the slab a stronger magnet. Its energy includes rev-vdW-DF2's change with spin less the clean slab's, of -0.01 eV. Si* had the program's warning on its electronic state: unconfirmed state.", "rev-vdW-DF2": -1.25, "r²SCAN+rVV10": -1.33, "optB88-vdW": -1.25, "RPBE": -0.92}, {"member": "W(110)", "rev-vdW-DF2": 0.31, "r²SCAN+rVV10": 0.31, "optB88-vdW": 0.3, "RPBE": 0.52}, {"member": "ZrSi₂(021)", "rev-vdW-DF2": 0.03, "r²SCAN+rVV10": 0.0, "optB88-vdW": -0.04, "RPBE": 0.17}, {"member": "hexagonal MoSi₂(10-11)", "rev-vdW-DF2": 0.1, "r²SCAN+rVV10": 0.06, "optB88-vdW": 0.07, "RPBE": 0.12}, {"member": "tetragonal MoSi₂(110)", "rev-vdW-DF2": 0.13, "r²SCAN+rVV10": 0.19, "optB88-vdW": 0.09, "RPBE": 0.23}, {"member": "tetragonal MoSi₂(112)", "note": "SiF* moves distant atoms of the slab by up to 0.43 Å, so its energy may include a change of the face itself.", "rev-vdW-DF2": -0.63, "r²SCAN+rVV10": -0.6, "optB88-vdW": -0.64, "RPBE": -0.65}, {"member": "tetragonal WSi₂(112)", "note": "SiF* moves distant atoms of the slab by up to 0.41 Å, so its energy may include a change of the face itself.", "rev-vdW-DF2": -0.64, "r²SCAN+rVV10": -0.6, "optB88-vdW": -0.65, "RPBE": -0.67}, {"member": "δ-Ni₂Si(100)", "note": "Si* moves an atom of the slab by 0.76 Å, so it doesn't simply lie on the face as that was cut.", "rev-vdW-DF2": 0.49, "r²SCAN+rVV10": 0.49, "optB88-vdW": 0.47, "RPBE": 0.59}]}, {"quantity": "the barrier, as the rise from the reactants to the highest of them, the top and the products, in eV"}]}